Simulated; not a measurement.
{"material": "YH₂ on AlGaN₂(000-1)", "family": "contacts to nitride semiconductors", "design": {"semiconductor": "AlGaN2", "face": "(000-1)", "contact": "YH2"}, "name": "YH₂ on AlGaN₂(000-1)", "semiconductor": "AlGaN2", "semiconductor_face": "(000-1)", "contact": "YH2", "contact_structure": "relaxed from COD 9009050", "contact_space_group": "Fm-3m", "spin": "none, so any magnetic order is left out", "terminating_element": null, "segregated_element": null, "method": "Periodic cells of alternating semiconductor and contact, each with two interfaces and its own orientation of the contact, which takes the strain. The learned potential PET-MAD chose each cell's endings and arrangement. Our DFT code then relaxed all but the semiconductor's middle in r²SCAN (PAW, 480 eV). A barrier joins r²SCAN's Fermi level to the bulk's HSE06 band edges through the electrostatic potential in that middle, with spin–orbit coupling in the valence edge. It is the named face's, and the interface energy is the mean of that face's and the opposite one's. The interface energy is against the bulk semiconductor and the strained contact, whose strain energy is the learned potential's, at the chemical potentials given, which are in the middle of any range that is left free, and against the pure element for any added atoms. That with no reservoir has each cell at the potentials that favour it least, of those that the two crystals allow with the difference between the two mixed elements held as given. A relaxation has settled once its forces are under 0.12 eV/Å and the next step promises under 0.03 eV, or once they are under 0.35 eV/Å and two steps have gained under 0.03 eV.", "check_against_measurements": {"summary": "This method failed its comparison with measurements on such contacts. Against published electron barriers of 13 contacts on GaN and AlN, it was 1.16 eV off (root mean square), though studies of n-type and p-type layers differ by more than that among themselves. Within one study, the difference between two contacts was 1.00 eV off, which is worse than the 0.42 eV of predicting none. AlGaN₂, BN, most compounds and interface energies are unchecked. That comparison came before the search was made to favour stoichiometric faces, and a rerun of most of its cases was still worse than predicting none. The calculated gaps of GaN and AlN are 3.15 and 5.61 eV, against a measured 3.43 (Liu et al., MRS Proceedings) and 6.02 (Physical Review B 82, 075208, 2010). So these values are this method's, and aren't known to be a real contact's.", "properties": {}}, "notes": ["across this face the ordered alloy is a stack of pure planes, and each face is tried with only three of its four endings, so which parent compound's layer the contact meets, and a surplus of up to a plane, needn't be a preference", "on this polar face the barrier is rough, as the potential's slope in the semiconductor's middle is followed in a straight line to the face", "every interface is clean and at 0 K; the search lets the outer 3 to 4 Å of each crystal mix, which for a reactive metal can take up most or all of the contact, as that may be only 11 Å thick", "the search is short and can miss the lowest arrangement, and the barriers have no image lowering or band bending", "the k-mesh is shifted to leave out the zone's centre, so states at a band's very edge aren't sampled; a negative barrier means that the Fermi level lies in the band, and its size is rough", "VASP supplied the band edges' small steps from the k-mesh to the true extrema, and the spin–orbit shift", "the two mixed elements' chemical potentials differ as the energies of formation of AlN and GaN do, or as nearly as the contact allows", "in choosing the cells, any more or less N than a stoichiometric face has was priced at whichever end of the semiconductor's range of chemical potentials favours it least", "AlGaN₂ is an ordered crystal, which stands for the alloy with equal parts", "the search could add or remove outer atoms, so the element that meets the contact needn't be the one that usually ends this face"], "caution": "Some of these results are doubtful; see the notes after them.", "electron_barrier_eV": 1.12, "hole_barrier_eV": 3.06, "hse06_band_gap_eV": 4.18, "interface_energy_J_per_m2": 0.49, "interface_energy_with_no_reservoir_J_per_m2": 1.65, "values_are": "means over the cells", "cells_without_a_result": 0, "barrier_standard_error_eV": 0.27, "barrier_standard_error_is": "from the 0.27 eV by which such a contact's cells usually scatter", "chemical_potentials_against_the_elements_eV": {"Al": -2.6, "Ga": -0.65, "N": -0.65, "Y": -1.22, "H": -0.61}, "cells": [{"contact_face": "(100)", "contact_strains_percent": [4.7, 0.8], "area_angstrom2": 42.8, "formula": "H29Al20Ga20N43Y18", "electron_barrier_eV": 1.12, "hole_barrier_eV": 3.06, "interface_energy_J_per_m2": 0.49, "rough_electron_barrier_at_the_opposite_face_eV": 1.84, "k_mesh": [6, 4, 1], "largest_force_eV_per_angstrom": 0.1, "relaxation_settled": true, "thickest_mixed_layer_angstrom": 1.5, "contact_atoms": 47, "contact_atoms_over_3.6_angstrom_from_the_semiconductors": 25, "structure_from_the_learned_potential": {"lattice_angstrom": [[4.718, 2.724, 0.0], [-6.291, 5.448, 0.0], [0.478, 1.165, 35.935]], "species": ["Y", "Y", "Y", "H", "H", "H", "H", "H", "N", "N", "Y", "Y", "Y", "N", "Ga", "Ga", "N", "N", "N", "N", "N", "Ga", "Ga", "Ga", "Al", "Al", "Al", "Al", "Al", "N", "N", "N", "N", "N", "Ga", "Ga", "Ga", "Ga", "Ga", "N", "N", "N", "N", "N", "Al", "Al", "Al", "Al", "Al", "N", "N", "N", "N", "N", "Ga", "Ga", "Ga", "Ga", "Ga", "N", "N", "N", "N", "N", "Al", "Al", "Al", "Al", "Al", "N", "N", "N", "N", "N", "Ga", "Ga", "Ga", "Ga", "Ga", "N", "N", "N", "N", "N", "Al", "Al", "Al", "Al", "Al", "N", "N", "N", "N", "N", "Y", "Y", "Y", "H", "H", "H", "H", "H", "H", "Y", "Y", "Y", "H", "H", "H", "H", "H", "H", "Y", "Y", "Y", "H", "H", "H", "H", "H", "H", "Y", "Y", "Y", "H", "H", "H", "H", "H", "H"], "cartesian_positions_angstrom": [[-1.998, 8.302, -13.16], [-3.08, 4.675, -13.039], [0.732, 3.753, -13.279], [0.211, 5.826, -12.665], [-1.2, 4.059, -12.167], [-4.85, 5.412, -11.923], [-2.323, 6.424, -11.872], [0.177, 1.965, -12.087], [2.522, 3.405, -12.028], [-3.216, 3.886, -10.093], [-0.439, 5.638, -10.542], [-4.414, 7.437, -10.546], [-1.637, 2.411, -10.609], [0.264, 3.505, -9.94], [-3.149, 3.687, -8.122], [0.038, 3.624, -8.017], [-3.114, 5.42, -7.241], [-0.001, 5.47, -7.378], [-1.584, 2.725, -7.394], [-6.336, 5.436, -7.167], [1.597, 2.743, -7.258], [-1.63, 6.424, -8.01], [3.198, 3.56, -8.123], [-4.731, 6.33, -7.346], [-3.092, 5.403, -5.331], [-1.574, 2.726, -5.461], [0.008, 5.454, -5.443], [-0.046, -0.021, -5.293], [1.573, 2.784, -5.345], [-4.707, 6.359, -4.862], [-3.141, 3.605, -4.824], [-1.557, 6.34, -4.795], [3.138, 3.658, -4.794], [-0.018, 3.643, -4.841], [-4.718, 6.356, -2.846], [-3.145, 3.632, -2.846], [-1.573, 6.356, -2.846], [3.145, 3.632, -2.846], [0.0, 3.632, -2.846], [-3.145, 5.448, -2.178], [-1.573, 2.724, -2.178], [0.0, 5.448, -2.178], [0.0, 0.0, -2.178], [1.573, 2.724, -2.178], [-3.145, 5.448, -0.286], [-1.573, 2.724, -0.286], [0.0, 5.448, -0.286], [0.0, 0.0, -0.286], [1.573, 2.724, -0.286], [-4.718, 6.356, 0.286], [-3.145, 3.632, 0.286], [-1.573, 6.356, 0.286], [3.145, 3.632, 0.286], [0.0, 3.632, 0.286], [-4.718, 6.356, 2.252], [-3.145, 3.632, 2.252], [-1.573, 6.356, 2.252], [3.145, 3.632, 2.252], [0.0, 3.632, 2.252], [-3.145, 5.448, 2.919], [-1.573, 2.724, 2.919], [0.0, 5.448, 2.919], [0.0, 0.0, 2.919], [1.573, 2.724, 2.919], [-3.147, 5.447, 4.804], [-1.568, 2.724, 4.8], [0.001, 5.445, 4.801], [-0.002, 0.002, 4.801], [1.575, 2.728, 4.8], [-4.724, 6.363, 5.389], [-3.142, 3.624, 5.389], [-1.571, 6.356, 5.388], [3.144, 3.636, 5.409], [0.003, 3.628, 5.409], [1.556, 0.928, 7.325], [-3.139, 3.61, 7.325], [-1.576, 6.356, 7.325], [0.012, 3.625, 7.356], [3.144, 3.647, 7.356], [-3.168, 5.437, 7.956], [-0.003, 5.445, 8.024], [-0.004, 0.002, 8.025], [-1.562, 2.739, 8.073], [1.59, 2.728, 8.073], [-3.23, 5.4, 9.787], [-0.057, 5.461, 9.882], [-1.589, 8.12, 9.884], [-1.53, 2.79, 9.954], [1.651, 2.733, 9.955], [-1.662, 6.306, 10.46], [-3.175, 3.642, 10.583], [-4.724, 6.331, 10.587], [3.198, 3.701, 10.655], [0.082, 3.646, 10.657], [0.135, 1.437, 12.382], [1.3, 4.863, 12.386], [-2.584, 5.787, 12.485], [-0.649, 5.372, 13.577], [-1.978, 7.67, 13.576], [-3.039, 3.98, 13.68], [-4.377, 6.3, 13.68], [-1.691, 1.764, 13.695], [0.668, 3.12, 13.696], [-4.883, 4.457, 14.957], [-1.192, 3.567, 14.988], [2.482, 2.649, 14.989], [-3.042, 4.015, 16.239], [0.648, 3.11, 16.247], [-1.976, 7.652, 16.235], [-1.714, 1.75, 16.245], [-4.351, 6.276, 16.24], [-0.667, 5.381, 16.232], [-2.51, 5.828, 17.508], [1.165, 4.926, 17.514], [0.12, 1.284, 17.518], [-0.67, 5.402, 18.803], [-1.716, 1.745, 18.786], [-4.344, 6.268, 18.816], [0.649, 3.104, 18.801], [-1.97, 7.639, 18.824], [-3.044, 4.026, 18.81], [-4.868, 4.467, 20.109], [-1.192, 3.577, 20.054], [2.48, 2.634, 20.064], [-2.948, 4.045, 21.361], [0.634, 3.102, 21.367], [-2.021, 7.61, 21.453], [-1.723, 1.742, 21.241], [-4.301, 6.266, 21.409], [-0.728, 5.404, 21.367]]}, "structure_relaxed_in_r2scan": {"lattice_angstrom": [[4.718, 2.724, 0.0], [-6.291, 5.448, 0.0], [0.408, 1.171, 35.89]], "species": ["Y", "Y", "Y", "H", "H", "H", "H", "H", "N", "N", "Y", "Y", "Y", "N", "Ga", "Ga", "N", "N", "N", "N", "N", "Ga", "Ga", "Ga", "Al", "Al", "Al", "Al", "Al", "N", "N", "N", "N", "N", "Ga", "Ga", "Ga", "Ga", "Ga", "N", "N", "N", "N", "N", "Al", "Al", "Al", "Al", "Al", "N", "N", "N", "N", "N", "Ga", "Ga", "Ga", "Ga", "Ga", "N", "N", "N", "N", "N", "Al", "Al", "Al", "Al", "Al", "N", "N", "N", "N", "N", "Ga", "Ga", "Ga", "Ga", "Ga", "N", "N", "N", "N", "N", "Al", "Al", "Al", "Al", "Al", "N", "N", "N", "N", "N", "Y", "Y", "Y", "H", "H", "H", "H", "H", "H", "Y", "Y", "Y", "H", "H", "H", "H", "H", "H", "Y", "Y", "Y", "H", "H", "H", "H", "H", "H", "Y", "Y", "Y", "H", "H", "H", "H", "H", "H"], "cartesian_positions_angstrom": [[-1.961, 8.296, -13.151], [-3.04, 4.671, -13.025], [0.782, 3.726, -13.293], [0.243, 5.802, -12.68], [-1.162, 4.022, -12.175], [-4.79, 5.473, -11.928], [-2.247, 6.421, -11.885], [0.21, 1.952, -12.083], [2.554, 3.403, -12.049], [-3.18, 3.853, -10.1], [-0.392, 5.606, -10.552], [-4.365, 7.467, -10.522], [-1.589, 2.412, -10.607], [0.28, 3.481, -9.919], [-3.152, 3.691, -8.116], [0.04, 3.631, -8.002], [-3.116, 5.432, -7.244], [0.006, 5.473, -7.359], [-1.582, 2.746, -7.362], [-6.342, 5.435, -7.168], [1.592, 2.732, -7.242], [-1.639, 6.44, -8.118], [3.184, 3.594, -8.119], [-4.739, 6.321, -7.382], [-3.096, 5.409, -5.351], [-1.576, 2.73, -5.459], [0.006, 5.458, -5.459], [-0.047, -0.023, -5.312], [1.571, 2.776, -5.35], [-4.709, 6.358, -4.829], [-3.143, 3.612, -4.808], [-1.56, 6.342, -4.784], [3.138, 3.655, -4.782], [-0.015, 3.645, -4.82], [-4.718, 6.356, -2.846], [-3.145, 3.632, -2.846], [-1.573, 6.356, -2.846], [3.145, 3.632, -2.846], [0.0, 3.632, -2.846], [-3.145, 5.448, -2.178], [-1.573, 2.724, -2.178], [0.0, 5.448, -2.178], [0.0, 0.0, -2.178], [1.573, 2.724, -2.178], [-3.145, 5.448, -0.286], [-1.573, 2.724, -0.286], [0.0, 5.448, -0.286], [0.0, 0.0, -0.286], [1.573, 2.724, -0.286], [-4.718, 6.356, 0.286], [-3.145, 3.632, 0.286], [-1.573, 6.356, 0.286], [3.145, 3.632, 0.286], [0.0, 3.632, 0.286], [-4.718, 6.356, 2.252], [-3.145, 3.632, 2.252], [-1.573, 6.356, 2.252], [3.145, 3.632, 2.252], [0.0, 3.632, 2.252], [-3.145, 5.448, 2.919], [-1.573, 2.724, 2.919], [0.0, 5.448, 2.919], [0.0, 0.0, 2.919], [1.573, 2.724, 2.919], [-3.146, 5.448, 4.811], [-1.566, 2.724, 4.81], [0.002, 5.445, 4.81], [-0.002, 0.003, 4.81], [1.576, 2.729, 4.81], [-4.722, 6.363, 5.379], [-3.14, 3.626, 5.379], [-1.571, 6.357, 5.378], [3.146, 3.637, 5.398], [0.005, 3.63, 5.398], [1.561, 0.928, 7.332], [-3.134, 3.613, 7.332], [-1.572, 6.357, 7.332], [0.016, 3.626, 7.365], [3.148, 3.649, 7.365], [-3.163, 5.438, 7.944], [0.002, 5.449, 8.002], [0.002, 0.002, 8.004], [-1.56, 2.741, 8.051], [1.594, 2.727, 8.051], [-3.22, 5.405, 9.796], [-0.044, 5.467, 9.884], [-1.576, 8.124, 9.887], [-1.528, 2.785, 9.964], [1.648, 2.735, 9.965], [-1.652, 6.31, 10.438], [-3.166, 3.641, 10.557], [-4.72, 6.336, 10.559], [3.207, 3.696, 10.601], [0.084, 3.654, 10.6], [0.088, 1.397, 12.416], [1.242, 4.839, 12.419], [-2.604, 5.768, 12.493], [-0.671, 5.351, 13.571], [-2.0, 7.652, 13.556], [-3.066, 3.952, 13.656], [-4.407, 6.282, 13.661], [-1.732, 1.742, 13.684], [0.636, 3.092, 13.677], [-4.907, 4.441, 14.977], [-1.221, 3.547, 15.001], [2.456, 2.628, 14.999], [-3.068, 3.991, 16.241], [0.623, 3.09, 16.248], [-2.001, 7.633, 16.239], [-1.74, 1.73, 16.237], [-4.375, 6.26, 16.229], [-0.686, 5.361, 16.228], [-2.531, 5.814, 17.479], [1.144, 4.908, 17.509], [0.097, 1.271, 17.502], [-0.7, 5.385, 18.789], [-1.734, 1.723, 18.782], [-4.36, 6.248, 18.803], [0.625, 3.083, 18.771], [-1.996, 7.614, 18.794], [-3.06, 4.016, 18.78], [-4.886, 4.447, 20.064], [-1.22, 3.562, 20.013], [2.456, 2.62, 20.03], [-2.949, 4.033, 21.338], [0.607, 3.08, 21.326], [-2.063, 7.598, 21.429], [-1.731, 1.718, 21.226], [-4.318, 6.261, 21.377], [-0.784, 5.389, 21.338]]}}], "notes_on_the_results": {"notes": ["in its cell the two crystals have mixed, so the interface isn't abrupt: the barrier there is that of the mixed layer found, and not of the contact's own crystal and face, and the interface energy includes the heat of that reaction, as far as this thin cell and short search let it go", "the search could add or remove atoms at the chemical potentials given, as if from a reservoir, and the interface energy includes what that gained; had the two crystals been their only source, with pure elements left over or the alloy's proportions shifted, the same cells would give 1.65 J/m², or less if those elements reacted in turn"]}, "run_times": ["structure search with the learned potential PET-MAD, 2 runs (108 to 130 atoms): 651 to 664 s each on 16 vCPUs (AMD EPYC).", "r²SCAN relaxation in our DFT code (130 atoms): 225 s on 16 vCPUs (Intel Xeon).", "r²SCAN single point in our DFT code (130 atoms): 487 s on 16 vCPUs (Intel Xeon)."]}